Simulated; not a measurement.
{"material": "amorphous Al₆₀Hf₃₁Ta₉ oxide", "nominal_atomic_percent": {"Al": 21.86, "Hf": 11.29, "O": 63.57, "Ta": 3.28}, "how_its_cells_were_made": "The learned potential PET-MAD-S 1.6 cooled 6 melts of about 97 atoms (starting temperature 4000 to 4500 K) at 88 to 99 K/ps, with its pressure corrected to DFT's, to 45% of their starting temperature, and then to 300 K in a few ps. VASP, in r²SCAN+rVV10 without spin, then relaxed each glass's atoms and volume at 0 K. Springs kept the hot anions from pairing. So fast a quench leaves more disorder than a real glass has, and the composition may really crystallise or unmix.", "cell": "Number 4 of 6. One cell's values scatter about the glass's.", "atoms_in_the_cell": {"Al": 21, "Hf": 11, "O": 61, "Ta": 3}, "structure": {"method": "A learned potential's quench, last relaxed in r²SCAN+rVV10 by our DFT code.", "cubic_cell_side_angstrom": 10.423, "positions_angstrom": {"Al": [[3.11, 3.19, 4.33], [2.37, 1.71, 9.67], [6.73, 10.03, 1.49], [5.13, 1.71, 0.03], [0.82, 9.53, 8.11], [5.92, 4.62, 4.13], [6.57, 7.09, 8.76], [2.95, 6.66, 7.69], [5.15, 6.82, 6.15], [1.1, 1.42, 5.82], [0.94, 4.87, 2.66], [0.89, 4.22, 7.61], [8.99, 0.48, 3.46], [7.9, 5.11, 6.49], [0.44, 6.89, 6.24], [9.42, 0.46, 0.1], [8.6, 7.9, 6.82], [8.7, 8.35, 10.09], [7.58, 4.01, 9.5], [7.1, 8.62, 4.29], [1.2, 9.22, 4.12]], "Hf": [[3.98, 9.69, 5.25], [8.44, 3.92, 2.79], [4.69, 4.44, 9.0], [3.56, 9.38, 1.9], [3.76, 9.4, 9.07], [9.7, 7.39, 2.8], [6.02, 6.7, 1.64], [2.96, 6.63, 4.09], [5.9, 1.46, 3.6], [2.85, 6.27, 0.68], [9.2, 2.0, 7.6]], "O": [[6.01, 1.22, 1.53], [4.9, 3.18, 4.01], [8.14, 8.95, 5.57], [2.25, 8.26, 8.2], [10.36, 8.31, 7.1], [7.3, 10.11, 3.24], [2.55, 2.39, 5.71], [5.62, 0.74, 5.43], [7.94, 2.1, 3.55], [5.52, 8.8, 1.62], [5.52, 8.32, 4.98], [6.64, 4.86, 2.5], [0.92, 7.44, 4.64], [9.72, 5.39, 3.28], [3.66, 0.38, 0.43], [10.11, 9.58, 9.55], [5.04, 7.92, 8.5], [2.59, 2.34, 2.88], [1.38, 3.0, 8.84], [6.55, 5.34, 9.01], [3.76, 2.75, 9.94], [9.89, 9.27, 3.56], [7.6, 7.41, 3.06], [4.75, 5.53, 0.43], [0.07, 3.11, 6.46], [5.08, 2.89, 7.47], [6.22, 3.03, 9.92], [1.93, 10.23, 5.37], [10.23, 4.79, 8.98], [7.94, 9.88, 0.29], [2.23, 4.69, 3.91], [0.14, 0.6, 7.12], [5.47, 0.48, 9.17], [4.05, 6.83, 2.38], [7.53, 1.07, 7.23], [1.62, 10.12, 2.41], [4.82, 5.79, 4.68], [4.36, 0.19, 3.39], [1.1, 1.81, 0.49], [2.82, 5.63, 9.2], [7.08, 7.3, 0.13], [9.63, 7.55, 0.93], [0.09, 1.31, 4.19], [10.42, 3.3, 2.29], [8.08, 7.99, 8.48], [8.13, 3.83, 7.74], [2.13, 0.26, 8.75], [6.84, 6.58, 6.75], [3.04, 8.22, 0.3], [8.66, 4.1, 0.59], [7.46, 4.41, 4.91], [3.42, 7.52, 6.0], [1.56, 5.7, 6.88], [1.47, 6.61, 2.36], [2.9, 8.62, 3.72], [9.26, 6.21, 6.29], [9.28, 2.0, 9.61], [9.56, 0.84, 1.81], [4.4, 5.62, 7.32], [4.21, 10.21, 7.17], [1.46, 4.64, 0.89]], "Ta": [[5.66, 1.17, 7.36], [0.13, 3.61, 10.39], [1.03, 1.5, 2.43]]}}, "density": {"method": "The volume that VASP's r²SCAN+rVV10 gave after the learned potential's quench.", "known_error": "It was 4% from the measured density (root mean square) in 45 oxide glasses and dense films.", "g_per_cm3": 5.94}, "thermal_conductivity": {"method": "Calculated by the harmonic theory of Allen and Feldman, in r²SCAN+rVV10 without spin, by our plane-wave PAW DFT code. That relaxed the cell's atoms again at its volume, to 0.003 eV/Å, and found its force constants by perturbation theory, at 500 eV and Γ. They were interpolated to 4×4×4 wavevectors, with the long-ranged forces of the Born charges. A mode's diffusivity sums its couplings to the others by the heat flux, and we gave that sum's delta function a Gaussian's standard deviation of 1.4 meV, which is four spacings of the lower half of the modes. The modes have Bose–Einstein statistics, and the structure is frozen at every temperature. Anharmonicity, the long free paths of sound waves, any electrons' heat and a film's interfaces are left out.", "known_error": "It usually reads low, and it failed its check on films. For about 55 bulk oxide glasses at room temperature, it gave a median 0.8 of the measured value, and 0.65 to 1.1 for eight in ten. About a quarter of those were measured as diffusivities, which we multiplied by our own heat capacities. For 19 oxide and nitride films the median was 0.8 too, but that range was 0.5 to 1.6, and it predicted the changes between one laboratory's films no better than assuming none. In–Zn and In–Ga–Zn oxides read 0.45 to 0.75, and no oxide of Hf or Zr could be checked. Other temperatures are nearly unchecked, and the cold values can be much lower still, as Si₃N₄'s was at 100 K.", "at_300_k_w_per_m_k": 0.898, "along_x_y_and_z_at_300_k_w_per_m_k": [0.976, 0.87, 0.848], "by_temperature_w_per_m_k": {"100 K": 0.361, "150 K": 0.549, "200 K": 0.699, "250 K": 0.813, "300 K": 0.898, "400 K": 1.01, "500 K": 1.07, "600 K": 1.11}}, "dielectric_response": {"method": "Perturbation theory in r²SCAN+rVV10 by our DFT code, on a shifted 2×2×2 mesh, with the ions' part from the harmonic modes at Γ. One soft mode can dominate that part in a cell.", "known_error": "These weren't themselves checked against measurements. In 356 oxide cells both constants were a median 2% above those of a method in VASP, whose static constant erred by about 25% against measured oxides. That one was 1.6 to 1.8 times too high for five of nine films with much La or Zr, and only 0.4 to 0.6 of the four highest measured constants, those of Nb₂O₅, SrTa₂O₆, LaLuO₃ and a bismuth borate.", "electronic_dielectric_constant": 3.43, "static_dielectric_constant": 12.6, "mean_born_charges_e": {"Al": 2.89, "Hf": 4.72, "O": -2.1, "Ta": 5.19}}, "run_times": ["r²SCAN+rVV10 relaxation, perturbation theory with a field and Allen–Feldman sums in our DFT code (96 atoms): 439 s on 16 vCPUs (AMD EPYC)."]}